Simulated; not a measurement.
{"series": "C*, on the clean faces of conductors", "what_changes": "the face", "about": "These values are gathered from the members' own records, and the series may have further members that aren't given here. A pair of members is compared in the methods that have both. The methods disagree on it if two put it in opposite orders, each by more than any stated margin, and it's otherwise too close to tell if one is within that margin. Signs are counted likewise. A percentage is null where the mean size is within the margin. Agreement between methods doesn't show that they're right.", "quantities": [{"quantity": "the energy of CH4(g) → C* + 2 H2(g), in eV", "methods_and_checks": ["Plane-wave PAW DFT. rev-vdW-DF2 made the structures and vibrations, from starts that learned potentials proposed, and r²SCAN+rVV10, optB88-vdW and RPBE are single points on those structures. optB88-vdW is close kin to rev-vdW-DF2, so their agreement shows little, and RPBE has no dispersion, so it binds large fragments too weakly. A star marks what is adsorbed. Each fragment is alone in its cell on a clean face, where a film that grows is crowded and rough. Energies are electronic, with no zero-point energy unless they say so. Against 9 binding energies of H, O and small molecules on Ru, Rh and Ir, derived from measurements, the mean absolute error was 0.33 eV (29% of the mean size) in rev-vdW-DF2, 0.49 (43%) in r²SCAN+rVV10, 0.33 (29%) in optB88-vdW and 0.29 (25%) in RPBE. In rev-vdW-DF2, all of them were too strong. RPBE's error is mostly that of NH₃ and two alkanes, which it binds too weakly or not at all. In rev-vdW-DF2, 7 differences between them of over 0.2 eV (0.61 on average) were 25% off, and 100% had the right sign. So rev-vdW-DF2 missed our pass mark (0.2 eV and 25%, with differences under 50% off and 85% right in sign). Trends between faces are barely tested. No measured case had a halogen, a precursor or a large ligand, or was on Mo or a compound."], "members": [{"member": "Al₃Sc(111)", "note": "It has an atom of C sunk below the slab's outer ones, and lies 0.60 eV in rev-vdW-DF2 under its lowest pose without that. Sites under a face weren't sought, so another face's or fragment's may have been missed.", "rev-vdW-DF2": 1.32, "r²SCAN+rVV10": 1.51, "optB88-vdW": 1.24, "RPBE": 1.84}, {"member": "Al₃Ta(110)", "rev-vdW-DF2": 2.57, "r²SCAN+rVV10": 2.85, "optB88-vdW": 2.51, "RPBE": 2.94}, {"member": "Al₃Ti(110)", "rev-vdW-DF2": 2.13, "r²SCAN+rVV10": 2.34, "optB88-vdW": 2.05, "RPBE": 2.52}, {"member": "C49-TiSi₂(021)", "rev-vdW-DF2": 1.26, "r²SCAN+rVV10": 1.38, "optB88-vdW": 1.21, "RPBE": 1.63}, {"member": "C54-TiSi₂(111)", "note": "It moves an atom of the slab by 1.31 Å, so it doesn't simply lie on the face as that was cut.", "rev-vdW-DF2": 1.51, "r²SCAN+rVV10": 1.76, "optB88-vdW": 1.49, "RPBE": 1.9}, {"member": "C54-TiSi₂(131)", "note": "It moves an atom of the slab by 0.88 Å, so it doesn't simply lie on the face as that was cut.", "rev-vdW-DF2": 1.76, "r²SCAN+rVV10": 1.87, "optB88-vdW": 1.64, "RPBE": 2.15}, {"member": "Co(0001)", "rev-vdW-DF2": 1.84, "r²SCAN+rVV10": 2.51, "optB88-vdW": 1.88, "RPBE": 2.35}, {"member": "CoAl(110)", "rev-vdW-DF2": 1.47, "r²SCAN+rVV10": 1.5, "optB88-vdW": 1.51, "RPBE": 1.95}, {"member": "CoSi(100)", "note": "It moves an atom of the slab by 0.83 Å, so it doesn't simply lie on the face as that was cut.", "rev-vdW-DF2": 2.56, "r²SCAN+rVV10": 2.78, "optB88-vdW": 2.52, "RPBE": 3.09}, {"member": "CoSi₂(110)", "rev-vdW-DF2": 2.22, "r²SCAN+rVV10": 2.24, "optB88-vdW": 2.21, "RPBE": 2.46}, {"member": "CoSi₂(111)", "note": "It moves an atom of the slab by 1.04 Å, so it doesn't simply lie on the face as that was cut.", "rev-vdW-DF2": 2.83, "r²SCAN+rVV10": 3.01, "optB88-vdW": 2.82, "RPBE": 3.2}, {"member": "CsCl-type RuSi(110)", "rev-vdW-DF2": 2.18, "r²SCAN+rVV10": 2.3, "optB88-vdW": 2.19, "RPBE": 2.74}, {"member": "Cu(111)", "rev-vdW-DF2": 3.88, "r²SCAN+rVV10": 3.93, "optB88-vdW": 3.91, "RPBE": 4.22}, {"member": "D0₂₃-ZrAl₃(110)", "rev-vdW-DF2": 1.99, "r²SCAN+rVV10": 2.18, "optB88-vdW": 1.88, "RPBE": 2.37}, {"member": "HfN(100)", "rev-vdW-DF2": 2.64, "r²SCAN+rVV10": 2.62, "optB88-vdW": 2.59, "RPBE": 2.94}, {"member": "HfSi(210)", "note": "It moves an atom of the slab by 0.99 Å, so it doesn't simply lie on the face as that was cut.", "rev-vdW-DF2": 2.07, "r²SCAN+rVV10": 2.37, "optB88-vdW": 2.0, "RPBE": 2.54}, {"member": "Ir(100)", "rev-vdW-DF2": 0.9, "r²SCAN+rVV10": 0.93, "optB88-vdW": 1.0, "RPBE": 1.21}, {"member": "Ir(111)", "rev-vdW-DF2": 1.38, "r²SCAN+rVV10": 1.4, "optB88-vdW": 1.46, "RPBE": 1.74}, {"member": "Ir(211)", "rev-vdW-DF2": 1.27, "r²SCAN+rVV10": 1.29, "optB88-vdW": 1.32, "RPBE": 1.58}, {"member": "IrAl(110)", "rev-vdW-DF2": 2.43, "r²SCAN+rVV10": 2.56, "optB88-vdW": 2.44, "RPBE": 2.87}, {"member": "IrSi(011)", "rev-vdW-DF2": 2.89, "r²SCAN+rVV10": 2.95, "optB88-vdW": 2.98, "RPBE": 3.12}, {"member": "MnP-type RhSi(011)", "rev-vdW-DF2": 2.91, "r²SCAN+rVV10": 3.09, "optB88-vdW": 2.89, "RPBE": 3.13}, {"member": "Mo(110)", "rev-vdW-DF2": 0.87, "r²SCAN+rVV10": 0.94, "optB88-vdW": 0.92, "RPBE": 1.28}, {"member": "Mo(111)", "rev-vdW-DF2": 1.15, "r²SCAN+rVV10": 1.28, "optB88-vdW": 1.2, "RPBE": 1.49}, {"member": "Mo(321)", "rev-vdW-DF2": 0.99, "r²SCAN+rVV10": 1.09, "optB88-vdW": 1.03, "RPBE": 1.34}, {"member": "Mo₃Si(110)", "rev-vdW-DF2": 2.4, "r²SCAN+rVV10": 2.68, "optB88-vdW": 2.44, "RPBE": 2.74}, {"member": "Mo₅Si₃(110)", "rev-vdW-DF2": 2.12, "r²SCAN+rVV10": 2.29, "optB88-vdW": 2.11, "RPBE": 2.44}, {"member": "NbSi₂(10-12)", "rev-vdW-DF2": 1.77, "r²SCAN+rVV10": 2.01, "optB88-vdW": 1.73, "RPBE": 2.16}, {"member": "Ni(111)", "rev-vdW-DF2": 1.97, "r²SCAN+rVV10": 2.24, "optB88-vdW": 2.0, "RPBE": 2.39}, {"member": "NiAl(100)", "rev-vdW-DF2": 1.03, "r²SCAN+rVV10": 1.08, "optB88-vdW": 0.96, "RPBE": 1.34}, {"member": "NiAl(110)", "rev-vdW-DF2": 2.02, "r²SCAN+rVV10": 2.08, "optB88-vdW": 2.0, "RPBE": 2.4}, {"member": "NiSi(010)", "rev-vdW-DF2": 1.79, "r²SCAN+rVV10": 1.84, "optB88-vdW": 1.79, "RPBE": 2.12}, {"member": "NiSi(111)", "note": "It moves distant atoms of the slab by up to 0.46 Å, so its energy may include a change of the face itself.", "rev-vdW-DF2": 1.96, "r²SCAN+rVV10": 1.93, "optB88-vdW": 1.96, "RPBE": 2.26}, {"member": "NiSi₂(111)", "rev-vdW-DF2": 3.18, "r²SCAN+rVV10": 3.69, "optB88-vdW": 3.05, "RPBE": 3.34}, {"member": "Ni₂Al₃(10-11)", "rev-vdW-DF2": 1.08, "r²SCAN+rVV10": 1.06, "optB88-vdW": 0.99, "RPBE": 1.38}, {"member": "PtSi(011)", "rev-vdW-DF2": 3.39, "r²SCAN+rVV10": 3.51, "optB88-vdW": 3.41, "RPBE": 3.6}, {"member": "Rh(100)", "rev-vdW-DF2": 0.63, "r²SCAN+rVV10": 0.63, "optB88-vdW": 0.75, "RPBE": 1.02}, {"member": "Rh(111)", "rev-vdW-DF2": 1.39, "r²SCAN+rVV10": 1.4, "optB88-vdW": 1.47, "RPBE": 1.76}, {"member": "Rh(211)", "rev-vdW-DF2": 0.93, "r²SCAN+rVV10": 0.93, "optB88-vdW": 1.07, "RPBE": 1.34}, {"member": "RhAl(110)", "rev-vdW-DF2": 2.84, "r²SCAN+rVV10": 3.01, "optB88-vdW": 2.81, "RPBE": 3.3}, {"member": "Ru(0001)", "rev-vdW-DF2": 1.1, "r²SCAN+rVV10": 1.13, "optB88-vdW": 1.15, "RPBE": 1.46}, {"member": "Ru(10-11)", "rev-vdW-DF2": 0.5, "r²SCAN+rVV10": 0.51, "optB88-vdW": 0.63, "RPBE": 0.89}, {"member": "Ru(10-15)", "rev-vdW-DF2": 1.03, "r²SCAN+rVV10": 1.09, "optB88-vdW": 1.15, "RPBE": 1.41}, {"member": "RuAl(100)", "rev-vdW-DF2": 2.53, "r²SCAN+rVV10": 2.88, "optB88-vdW": 2.47, "RPBE": 2.68}, {"member": "RuAl(110)", "rev-vdW-DF2": 1.25, "r²SCAN+rVV10": 1.28, "optB88-vdW": 1.3, "RPBE": 1.55}, {"member": "ScSi(010)", "rev-vdW-DF2": 2.24, "r²SCAN+rVV10": 2.45, "optB88-vdW": 2.2, "RPBE": 2.67}, {"member": "TaSi₂(10-12)", "note": "It moves an atom of the slab by 0.83 Å, so it doesn't simply lie on the face as that was cut.", "rev-vdW-DF2": 1.87, "r²SCAN+rVV10": 2.09, "optB88-vdW": 1.81, "RPBE": 2.26}, {"member": "TiN(100)", "rev-vdW-DF2": 3.19, "r²SCAN+rVV10": 3.34, "optB88-vdW": 3.16, "RPBE": 3.57}, {"member": "TiSi(210)", "note": "It moves an atom of the slab by 1.02 Å, so it doesn't simply lie on the face as that was cut. ", "rev-vdW-DF2": 2.16, "r²SCAN+rVV10": 2.46, "optB88-vdW": 2.09, "RPBE": 2.61}, {"member": "Ti₅Si₃(0001)", "note": "It has no spin in r²SCAN+rVV10, which would make the slab a stronger magnet. Its energy includes rev-vdW-DF2's change with spin less the clean slab's, of 0.00 eV. It had the program's warning on its electronic state: unconfirmed state. It has an atom of C sunk below the slab's outer ones, and lies 2.29 eV in rev-vdW-DF2 under its lowest pose without that. Sites under a face weren't sought, so another face's or fragment's may have been missed.", "rev-vdW-DF2": -1.43, "r²SCAN+rVV10": -1.35, "optB88-vdW": -1.41, "RPBE": -0.78}, {"member": "W(110)", "rev-vdW-DF2": 0.72, "r²SCAN+rVV10": 0.68, "optB88-vdW": 0.8, "RPBE": 1.11}, {"member": "ZrSi₂(021)", "rev-vdW-DF2": 1.34, "r²SCAN+rVV10": 1.46, "optB88-vdW": 1.3, "RPBE": 1.67}, {"member": "hexagonal MoSi₂(10-11)", "rev-vdW-DF2": 1.57, "r²SCAN+rVV10": 1.67, "optB88-vdW": 1.59, "RPBE": 1.94}, {"member": "tetragonal MoSi₂(110)", "rev-vdW-DF2": 1.41, "r²SCAN+rVV10": 1.46, "optB88-vdW": 1.38, "RPBE": 1.77}, {"member": "tetragonal MoSi₂(112)", "note": "It moves distant atoms of the slab by up to 0.43 Å, so its energy may include a change of the face itself.", "rev-vdW-DF2": 2.27, "r²SCAN+rVV10": 2.5, "optB88-vdW": 2.21, "RPBE": 2.59}, {"member": "tetragonal WSi₂(112)", "note": "It moves distant atoms of the slab by up to 0.41 Å, so its energy may include a change of the face itself.", "rev-vdW-DF2": 2.14, "r²SCAN+rVV10": 2.36, "optB88-vdW": 2.09, "RPBE": 2.46}, {"member": "β-Mo₂N(001)", "rev-vdW-DF2": 0.55, "r²SCAN+rVV10": 0.73, "optB88-vdW": 0.62, "RPBE": 0.98}, {"member": "γ-TiAl(110)", "rev-vdW-DF2": 1.24, "r²SCAN+rVV10": 1.34, "optB88-vdW": 1.18, "RPBE": 1.64}, {"member": "δ-Ni₂Si(100)", "rev-vdW-DF2": 2.48, "r²SCAN+rVV10": 2.55, "optB88-vdW": 2.58, "RPBE": 2.81}, {"member": "ε-TaN(10-11)", "rev-vdW-DF2": 1.76, "r²SCAN+rVV10": 1.89, "optB88-vdW": 1.68, "RPBE": 1.99}, {"member": "η₂-CuAl(001)", "rev-vdW-DF2": 2.4, "r²SCAN+rVV10": 2.75, "optB88-vdW": 2.29, "RPBE": 2.65}, {"member": "θ-CuAl₂(001)", "rev-vdW-DF2": 1.94, "r²SCAN+rVV10": 2.2, "optB88-vdW": 1.83, "RPBE": 2.09}, {"member": "θ-CuAl₂(101)", "note": "It moves an atom of the slab by 0.9 Å, so it doesn't simply lie on the face as that was cut.", "rev-vdW-DF2": 2.19, "r²SCAN+rVV10": 2.41, "optB88-vdW": 2.11, "RPBE": 2.52}], "agreement": {"margin": 0.05, "all methods but RPBE": {"on_each_member's_sign": {"agree": 63, "disagree": 0}, "on_each_pair's_order": {"agree": 1775, "disagree": 62, "too_close_to_tell": 116}}, "all methods": {"on_each_member's_sign": {"agree": 63, "disagree": 0}, "on_each_pair's_order": {"agree": 1752, "disagree": 83, "too_close_to_tell": 118}}, "r²SCAN+rVV10 against rev-vdW-DF2": {"on_each_member's_sign": {"agree": 63, "disagree": 0}, "on_each_pair's_order": {"agree": 1813, "disagree": 34, "too_close_to_tell": 106}, "mean_difference": 0.142, "mean_absolute_difference_as_percent_of_the_mean_size": 7.9, "mean_absolute_difference_in_changes_between_members_as_percent_of_their_mean_size": 14.9}, "optB88-vdW against rev-vdW-DF2": {"on_each_member's_sign": {"agree": 63, "disagree": 0}, "on_each_pair's_order": {"agree": 1837, "disagree": 5, "too_close_to_tell": 111}, "mean_difference": -0.00524, "mean_absolute_difference_as_percent_of_the_mean_size": 3.1, "mean_absolute_difference_in_changes_between_members_as_percent_of_their_mean_size": 8.4}, "RPBE against rev-vdW-DF2": {"on_each_member's_sign": {"agree": 63, "disagree": 0}, "on_each_pair's_order": {"agree": 1823, "disagree": 22, "too_close_to_tell": 108}, "mean_difference": 0.361, "mean_absolute_difference_as_percent_of_the_mean_size": 19.5, "mean_absolute_difference_in_changes_between_members_as_percent_of_their_mean_size": 10.9}}}]}